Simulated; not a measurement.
{"formula": "La4Cu6MnS10", "space_group": "P-1", "property": "a calculation that gave no result", "of": "the band gap in LAK, TASK, mTASK or HLE17, semilocal stand-ins for a hybrid", "method": {"name": "a meta-GGA made for gaps, starting from the crystal as relaxed in r²SCAN", "program": "VASP 6.6.1", "settings": {"functional": "mTASK"}, "in_general": "Each meta-GGA is self-consistent on the ground state's structure and magnetic order, without spin–orbit coupling. Against measured gaps, our mean signed errors for s–p semiconductors and for insulators over 4.5 eV were: TASK +0.1 and −0.5 eV, mTASK +0.4 and +0.5, LAK −0.2 and −2.4, HLE17 −0.3 and −1.7, and r²SCAN −0.6 and −2.5. All were low for oxides with empty d shells, and TASK averaged −0.7 in oxides and fluorides. VASP gives the levels, and our own scripts find the band edges. Any check in GPAW calls Libxc through a wrapper of our own for LAK and HLE17, and makes some of its PAW files afresh."}, "notes": ["Its times may leave out other runs that it had begun."], "structure": {"cell": {"a": 6.604, "b": 7.301, "c": 8.822, "alpha": 83.56, "beta": 74.3, "gamma": 89.86}, "sites": [["La", "2i", 0.2234, 0.426, 0.6722], ["La", "2i", 0.4421, 0.0899, 0.2523], ["Cu", "2i", 0.057, 0.8391, 0.5492], ["Cu", "2i", 0.1671, 0.4041, 0.0734], ["Cu", "2i", 0.2764, 0.7039, 0.1543], ["Mn", "1a", 0, 0, 0], ["S", "2i", 0.0293, 0.9142, 0.283], ["S", "2i", 0.1802, 0.4069, 0.3315], ["S", "2i", 0.1804, 0.6924, 0.9187], ["S", "2i", 0.372, 0.2056, 0.9258], ["S", "2i", 0.41, 0.7707, 0.4997]], "relaxed_in": "r²SCAN", "starting_structure": "a measured one from the Crystallography Open Database"}, "notes_on_the_results": {"notes": ["It was stopped before it finished."]}, "run_times": {"this_calculation": ["VASP, mTASK ground state and band-edge search, including its r²SCAN start, unfinished (42 atoms, 18 k-points, spin-polarised): 20 h on 16 vCPUs (Intel Xeon)."]}}